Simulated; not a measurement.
{"series": "Responses to fields and strains: Hf0.5Zr0.5O2 with 2 X on cation sites and 1 anion vacancy, in a cell of 32 formula units, as a (111) film at +3% strain", "what_changes": "the element X", "about": "These values are gathered from the members' own records, and the series may have further members that aren't given here. A pair of members is compared in the methods that have both. The methods disagree on it if two put it in opposite orders, each by more than any stated margin, and it's otherwise too close to tell if one is within that margin. Signs are counted likewise. A percentage is null where the mean size is within the margin. Agreement between methods doesn't show that they're right.", "quantities": [{"quantity": "the polar phase's static permittivity normal to the film", "methods_and_checks": ["DFT, for one domain at 0 K, from structures that the learned potential PET-MAD proposed. Each functional has its own relaxations. Against measurements, the static permittivity of stress-free cells in r²SCAN+rVV10 had errors of −31 to +145% (8 values) in HfO2 and its alloys and −11 to +27% (6 values) in ZrO2 and its alloys."], "members": [{"member": "Al", "note": "No value in r²SCAN+rVV10. It distorted past our own limits for counting it as that phase, or changed its variant."}, {"member": "Y", "note": "In r²SCAN the polar cell lies 26% of the way from the pure phase to the tetragonal phase, so its piezoelectric constants can be far from an undistorted one's.", "r²SCAN+rVV10": 28.2, "r²SCAN": 30.7, "PBEsol": 30.5, "LDA": 27.9}, {"member": "La", "note": "In r²SCAN the polar cell lies 34% of the way from the pure phase to the monoclinic phase, so its piezoelectric constants can be far from an undistorted one's.", "r²SCAN+rVV10": 33.4, "r²SCAN": 33.2, "PBEsol": 34.7, "LDA": 30.6}, {"member": "Gd", "note": "In r²SCAN the polar cell lies 26% of the way from the pure phase to the tetragonal phase, so its piezoelectric constants can be far from an undistorted one's.", "r²SCAN+rVV10": 28.6, "r²SCAN": 31.4, "PBEsol": 30.9, "LDA": 28.1}, {"member": "Ga", "note": "No value in r²SCAN+rVV10. It distorted past our own limits for counting it as that phase, or changed its variant."}, {"member": "Sc", "r²SCAN+rVV10": 27.9, "r²SCAN": 30.0, "PBEsol": 30.2, "LDA": 28.3}], "agreement": {"margin": 0.3, "all methods": {"on_each_member's_sign": {"agree": 4, "disagree": 0}, "on_each_pair's_order": {"agree": 3, "disagree": 1, "too_close_to_tell": 2}}, "r²SCAN against r²SCAN+rVV10": {"on_each_member's_sign": {"agree": 4, "disagree": 0}, "on_each_pair's_order": {"agree": 5, "disagree": 0, "too_close_to_tell": 1}, "mean_difference": 1.8, "mean_absolute_difference_as_percent_of_the_mean_size": 6.4, "mean_absolute_difference_in_changes_between_members_as_percent_of_their_mean_size": 55.6}, "PBEsol against r²SCAN+rVV10": {"on_each_member's_sign": {"agree": 4, "disagree": 0}, "on_each_pair's_order": {"agree": 5, "disagree": 0, "too_close_to_tell": 1}, "mean_difference": 2.05, "mean_absolute_difference_as_percent_of_the_mean_size": 6.9, "mean_absolute_difference_in_changes_between_members_as_percent_of_their_mean_size": 17.8}, "LDA against r²SCAN+rVV10": {"on_each_member's_sign": {"agree": 4, "disagree": 0}, "on_each_pair's_order": {"agree": 3, "disagree": 0, "too_close_to_tell": 3}, "mean_difference": -0.8, "mean_absolute_difference_as_percent_of_the_mean_size": 3.4, "mean_absolute_difference_in_changes_between_members_as_percent_of_their_mean_size": 58.0}}}, {"quantity": "the polar phase's e33, in C/m²", "methods_and_checks": ["DFT, for one domain at 0 K, from structures that the learned potential PET-MAD proposed. Each functional has its own relaxations. Signs are for an axis along the polarisation, as counted from the fluorite structure. This quantity wasn't checked against measurements in HfO2 or ZrO2."], "members": [{"member": "Al", "note": "No value in r²SCAN+rVV10. It distorted past our own limits for counting it as that phase, or changed its variant."}, {"member": "Y", "note": "In r²SCAN the polar cell lies 26% of the way from the pure phase to the tetragonal phase, so its piezoelectric constants can be far from an undistorted one's.", "r²SCAN+rVV10": -1.92, "r²SCAN": -2.38, "PBEsol": -2.0, "LDA": -1.63}, {"member": "La", "note": "In r²SCAN the polar cell lies 34% of the way from the pure phase to the monoclinic phase, so its piezoelectric constants can be far from an undistorted one's.", "r²SCAN+rVV10": -2.29, "r²SCAN": -1.89, "PBEsol": -2.67, "LDA": -2.06}, {"member": "Gd", "note": "In r²SCAN the polar cell lies 26% of the way from the pure phase to the tetragonal phase, so its piezoelectric constants can be far from an undistorted one's.", "r²SCAN+rVV10": -2.12, "r²SCAN": -2.6, "PBEsol": -2.18, "LDA": -1.83}, {"member": "Ga", "note": "No value in r²SCAN+rVV10. It distorted past our own limits for counting it as that phase, or changed its variant."}, {"member": "Sc", "r²SCAN+rVV10": -1.74, "r²SCAN": -2.3, "PBEsol": -1.83, "LDA": -1.51}], "agreement": {"margin": 0.015, "all methods": {"on_each_member's_sign": {"agree": 4, "disagree": 0}, "on_each_pair's_order": {"agree": 3, "disagree": 3}}, "r²SCAN against r²SCAN+rVV10": {"on_each_member's_sign": {"agree": 4, "disagree": 0}, "on_each_pair's_order": {"agree": 3, "disagree": 3}, "mean_difference": -0.275, "mean_absolute_difference_as_percent_of_the_mean_size": 23.5, "mean_absolute_difference_in_changes_between_members_as_percent_of_their_mean_size": 156.8}, "PBEsol against r²SCAN+rVV10": {"on_each_member's_sign": {"agree": 4, "disagree": 0}, "on_each_pair's_order": {"agree": 6, "disagree": 0}, "mean_difference": -0.153, "mean_absolute_difference_as_percent_of_the_mean_size": 7.6, "mean_absolute_difference_in_changes_between_members_as_percent_of_their_mean_size": 52.4}, "LDA against r²SCAN+rVV10": {"on_each_member's_sign": {"agree": 4, "disagree": 0}, "on_each_pair's_order": {"agree": 6, "disagree": 0}, "mean_difference": 0.26, "mean_absolute_difference_as_percent_of_the_mean_size": 12.9, "mean_absolute_difference_in_changes_between_members_as_percent_of_their_mean_size": 13.0}}}, {"quantity": "the polar phase's d33 with its plane clamped, in pm/V", "methods_and_checks": ["DFT, for one domain at 0 K, from structures that the learned potential PET-MAD proposed. Each functional has its own relaxations. Signs are for an axis along the polarisation, as counted from the fluorite structure. This quantity wasn't checked against measurements in HfO2 or ZrO2."], "members": [{"member": "Al", "note": "No value in r²SCAN+rVV10. It distorted past our own limits for counting it as that phase, or changed its variant."}, {"member": "Y", "note": "In r²SCAN the polar cell lies 26% of the way from the pure phase to the tetragonal phase, so its piezoelectric constants can be far from an undistorted one's.", "r²SCAN+rVV10": 1.96, "r²SCAN": 2.66, "PBEsol": 2.72, "LDA": 2.9}, {"member": "La", "note": "In r²SCAN the polar cell lies 34% of the way from the pure phase to the monoclinic phase, so its piezoelectric constants can be far from an undistorted one's.", "r²SCAN+rVV10": -2.63, "r²SCAN": 2.0, "PBEsol": 1.95, "LDA": 0.85}, {"member": "Gd", "note": "In r²SCAN the polar cell lies 26% of the way from the pure phase to the tetragonal phase, so its piezoelectric constants can be far from an undistorted one's.", "r²SCAN+rVV10": 1.26, "r²SCAN": 2.29, "PBEsol": 2.16, "LDA": 2.3}, {"member": "Ga", "note": "No value in r²SCAN+rVV10. It distorted past our own limits for counting it as that phase, or changed its variant."}, {"member": "Sc", "r²SCAN+rVV10": 2.74, "r²SCAN": 3.12, "PBEsol": 3.45, "LDA": 3.8}], "agreement": {"margin": 0.05, "all methods": {"on_each_member's_sign": {"agree": 3, "disagree": 1}, "on_each_pair's_order": {"agree": 6, "disagree": 0}}, "r²SCAN against r²SCAN+rVV10": {"on_each_member's_sign": {"agree": 3, "disagree": 1}, "on_each_pair's_order": {"agree": 6, "disagree": 0}, "mean_difference": 1.69, "mean_absolute_difference_as_percent_of_the_mean_size": 78.5, "mean_absolute_difference_in_changes_between_members_as_percent_of_their_mean_size": 77.8}, "PBEsol against r²SCAN+rVV10": {"on_each_member's_sign": {"agree": 3, "disagree": 1}, "on_each_pair's_order": {"agree": 6, "disagree": 0}, "mean_difference": 1.74, "mean_absolute_difference_as_percent_of_the_mean_size": 80.9, "mean_absolute_difference_in_changes_between_members_as_percent_of_their_mean_size": 69.9}, "LDA against r²SCAN+rVV10": {"on_each_member's_sign": {"agree": 3, "disagree": 1}, "on_each_pair's_order": {"agree": 6, "disagree": 0}, "mean_difference": 1.63, "mean_absolute_difference_as_percent_of_the_mean_size": 75.9, "mean_absolute_difference_in_changes_between_members_as_percent_of_their_mean_size": 45.4}}}, {"quantity": "the tetragonal phase's static permittivity normal to the film, with its fourfold axis at about 55° to the film's normal", "methods_and_checks": ["DFT, for one domain at 0 K, from structures that the learned potential PET-MAD proposed. Each functional has its own relaxations. Against measurements, the static permittivity of stress-free cells in r²SCAN+rVV10 had errors of −31 to +145% (8 values) in HfO2 and its alloys and −11 to +27% (6 values) in ZrO2 and its alloys."], "members": [{"member": "Al", "note": "In every method the tetragonal cell has distorted with the cell's own period, and only 42 to 50% of the Hf and Zr that could have eight bonds keep them. That can halve its permittivity.", "r²SCAN+rVV10": 28.4, "r²SCAN": 29.9, "PBEsol": 29.2, "LDA": 26.6}, {"member": "Y", "note": "In every method the tetragonal cell has distorted with the cell's own period, and only 23 to 27% of the Hf and Zr that could have eight bonds keep them. That can halve its permittivity.", "r²SCAN+rVV10": 25.1, "LDA": 23.6}, {"member": "La", "note": "In every method the tetragonal cell has distorted with the cell's own period, and only 30% of the Hf and Zr that could have eight bonds keep them. That can halve its permittivity.", "r²SCAN+rVV10": 31.1, "r²SCAN": 32.7, "PBEsol": 33.0, "LDA": 31.7}, {"member": "Gd", "note": "In every method the tetragonal cell has distorted with the cell's own period, and only 15 to 23% of the Hf and Zr that could have eight bonds keep them. That can halve its permittivity.", "r²SCAN+rVV10": 23.6, "r²SCAN": 24.1, "PBEsol": 24.9, "LDA": 23.4}, {"member": "Ga", "note": "In every method the tetragonal cell has distorted with the cell's own period, and only 46 to 53% of the Hf and Zr that could have eight bonds keep them. That can halve its permittivity.", "r²SCAN+rVV10": 32.0, "r²SCAN": 32.5, "PBEsol": 33.4, "LDA": 30.5}, {"member": "Sc", "note": "In every method the tetragonal cell has distorted with the cell's own period, and only 15 to 30% of the Hf and Zr that could have eight bonds keep them. That can halve its permittivity.", "r²SCAN+rVV10": 23.4, "r²SCAN": 23.2, "PBEsol": 24.6, "LDA": 23.5}], "agreement": {"margin": 0.3, "all methods": {"on_each_member's_sign": {"agree": 6, "disagree": 0}, "on_each_pair's_order": {"agree": 11, "disagree": 1, "too_close_to_tell": 3}}, "LDA against r²SCAN+rVV10": {"on_each_member's_sign": {"agree": 6, "disagree": 0}, "on_each_pair's_order": {"agree": 11, "disagree": 1, "too_close_to_tell": 3}, "mean_difference": -0.717, "mean_absolute_difference_as_percent_of_the_mean_size": 3.5, "mean_absolute_difference_in_changes_between_members_as_percent_of_their_mean_size": 26.3}, "r²SCAN against r²SCAN+rVV10": {"on_each_member's_sign": {"agree": 5, "disagree": 0}, "on_each_pair's_order": {"agree": 8, "disagree": 0, "too_close_to_tell": 2}, "mean_difference": 0.78, "mean_absolute_difference_as_percent_of_the_mean_size": 3.1, "mean_absolute_difference_in_changes_between_members_as_percent_of_their_mean_size": 18.6}, "PBEsol against r²SCAN+rVV10": {"on_each_member's_sign": {"agree": 5, "disagree": 0}, "on_each_pair's_order": {"agree": 9, "disagree": 0, "too_close_to_tell": 1}, "mean_difference": 1.32, "mean_absolute_difference_as_percent_of_the_mean_size": 4.8, "mean_absolute_difference_in_changes_between_members_as_percent_of_their_mean_size": 9.7}}}, {"quantity": "the monoclinic phase's static permittivity normal to the film, with its long axis (when stress-free) at about 55° to the film's normal, its twofold axis at about 55° to the film's normal and the normal within its obtuse angle", "methods_and_checks": ["DFT, for one domain at 0 K, from structures that the learned potential PET-MAD proposed. Each functional has its own relaxations. Against measurements, the static permittivity of stress-free cells in r²SCAN+rVV10 had errors of −31 to +145% (8 values) in HfO2 and its alloys and −11 to +27% (6 values) in ZrO2 and its alloys."], "members": [{"member": "Al", "r²SCAN+rVV10": 18.8, "r²SCAN": 19.1, "PBEsol": 19.8, "LDA": 19.0}, {"member": "Y", "r²SCAN+rVV10": 19.4, "r²SCAN": 19.8, "PBEsol": 20.3, "LDA": 19.2}, {"member": "La", "r²SCAN+rVV10": 20.6, "r²SCAN": 21.0, "PBEsol": 21.4, "LDA": 20.3}, {"member": "Gd", "r²SCAN+rVV10": 19.6, "r²SCAN": 19.9, "PBEsol": 20.4, "LDA": 19.4}, {"member": "Ga", "r²SCAN+rVV10": 20.8, "r²SCAN": 20.4, "PBEsol": 21.0, "LDA": 20.9}, {"member": "Sc", "r²SCAN+rVV10": 19.5, "r²SCAN": 19.8, "PBEsol": 20.4, "LDA": 19.3}], "agreement": {"margin": 0.2, "all methods": {"on_each_member's_sign": {"agree": 6, "disagree": 0}, "on_each_pair's_order": {"agree": 10, "disagree": 1, "too_close_to_tell": 4}}, "r²SCAN against r²SCAN+rVV10": {"on_each_member's_sign": {"agree": 6, "disagree": 0}, "on_each_pair's_order": {"agree": 11, "disagree": 0, "too_close_to_tell": 4}, "mean_difference": 0.217, "mean_absolute_difference_as_percent_of_the_mean_size": 1.8, "mean_absolute_difference_in_changes_between_members_as_percent_of_their_mean_size": 31.4}, "PBEsol against r²SCAN+rVV10": {"on_each_member's_sign": {"agree": 6, "disagree": 0}, "on_each_pair's_order": {"agree": 11, "disagree": 0, "too_close_to_tell": 4}, "mean_difference": 0.767, "mean_absolute_difference_as_percent_of_the_mean_size": 3.9, "mean_absolute_difference_in_changes_between_members_as_percent_of_their_mean_size": 32.1}, "LDA against r²SCAN+rVV10": {"on_each_member's_sign": {"agree": 6, "disagree": 0}, "on_each_pair's_order": {"agree": 10, "disagree": 0, "too_close_to_tell": 5}, "mean_difference": -0.1, "mean_absolute_difference_as_percent_of_the_mean_size": 1.0, "mean_absolute_difference_in_changes_between_members_as_percent_of_their_mean_size": 24.8}}}]}